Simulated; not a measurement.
{"formula": "K2MgZr2Se6", "space_group": "C2/m", "property": "lattice thermal conductivity", "of": {"temperature_K": 300}, "method": {"name": "the phonons' Boltzmann equation with three-phonon, four-phonon and isotope scattering, and wave-like tunnelling between branches, on forces from r²SCAN+rVV10", "program": "The DFT code, phono3py 4.13 and FourPhonon 1.3, with our own scripts for the force constants", "known_error": "In our test of r²SCAN near 300 K on 44 crystals that are bonded in three dimensions, it lay typically 13% above single crystals' measured values and 50% above polycrystals', and one in ten was off by a factor of 2."}, "notes": ["The crystal is taken as perfectly ordered, and any mixing of its elements on one kind of site, as in a solid solution, would usually lower the conductivity, and greatly if their masses differ widely.", "The conductivity is a mean over directions, for the perfect lattice as it is at 0 K, whether or not that survives to this temperature.", "The force constants were fitted to the forces in 128 randomly displaced supercells, with Born charges found by perturbation theory with r²SCAN.", "The strongest bonds set the cubic forces' share, which says little of a loosely held atom.", "The carriers' medians are weighted by the heat that each mode carries, and that of the free path needn't be the product of the other two. These medians follow whichever modes still carry the heat, so more scattering can raise them.", "The carriers' speed along a direction is only its part that way, and the figures that name no direction are of the mean.", "Branches are counted from the lowest at each wavevector.", "The phonons' mesh has 810 wavevectors, and a listed mode's share of the heat is that of all its equivalent wavevectors together. The modes nearest Γ also stand for the longer waves that the mesh misses, so their shares, and those of the lowest frequencies, depend on the mesh.", "Tunnelling between branches is in the conductivity, and is left out of the shares of the heat and of the medians.", "An element's sites are numbered in the order in which the structure lists them.", "Wavevectors q are in the reciprocal axes of the conventional cell.", "The remaining notes are on the crystal's structure and ground state.", "The gap in r²SCAN+rVV10 is typically 20 to 30% too narrow, by our tests."], "values": {"conductivity_W_per_m_K": 1.6, "conductivity_by_axis_W_per_m_K": {"a": 2.1, "b": 1.7, "c": 1.1}, "principal_conductivities_W_per_m_K": [0.98, 1.7, 2.1], "isotopically_pure_conductivity_W_per_m_K": 1.6, "conductivity_in_100_nm_grains_W_per_m_K": 1.3, "conductivity_by_axis_within_one_100_nm_grain_W_per_m_K": {"a": 1.6, "b": 1.4, "c": 0.88}, "frequency_below_which_heat_is_carried_in_100_nm_grains_cm-1": {"50%": 50, "90%": 138}, "percent_of_heat_by_the_lowest_three_branches_in_100_nm_grains": 64, "lattice_thermal_diffusivity_mm2_per_s": 1.1, "isochoric_heat_capacity_MJ_per_m3_K": 1.43, "heat_carriers": {"median_free_path_nm": 14, "median_speed_km_per_s": 2.1, "median_lifetime_ps": 6.5, "percent_of_heat_capacity_that_carries_half_the_heat": 1.2}, "heat_carriers_along_the_best_direction": {"median_speed_km_per_s": 1.8, "median_lifetime_ps": 6.4, "percent_of_heat_capacity_that_carries_half_the_heat": 0.75}, "heat_carriers_along_the_worst_direction": {"median_speed_km_per_s": 1.2, "median_lifetime_ps": 7.3, "percent_of_heat_capacity_that_carries_half_the_heat": 0.67}, "frequency_below_which_heat_is_carried_cm-1": {"50%": 41, "90%": 124}, "percent_of_heat_by_frequency_cm-1": {"0 to 20": 15, "20 to 40": 33, "40 to 60": 21, "60 to 80": 9, "80 to 100": 5, "100 to 120": 6, "120 to 140": 3, "140 to 160": 1, "160 to 180": 1, "180 to 200": 2, "over 200": 4}, "percent_of_heat_by_branch": {"1": 23, "2": 21, "3": 29, "4": 3, "5": 2, "6": 2, "7 to 33": 21}, "modes_that_carry_the_most_heat": [{"branch": 3, "at": "q = (1/9, 0, 0)", "equivalent_wavevectors": 2, "frequency_cm-1": 25, "speed_km_per_s": 4.4, "lifetime_ps": 43, "percent_of_heat": 3.9}, {"branch": 3, "at": "q = (0, 1/5, 0)", "equivalent_wavevectors": 2, "frequency_cm-1": 25, "speed_km_per_s": 4.3, "lifetime_ps": 28, "percent_of_heat": 2.6}, {"branch": 3, "at": "q = (1/9, 1/5, −1/9)", "equivalent_wavevectors": 4, "frequency_cm-1": 35, "speed_km_per_s": 4.1, "lifetime_ps": 15, "percent_of_heat": 2.0}, {"branch": 1, "at": "q = (1/9, 0, −1/9)", "equivalent_wavevectors": 2, "frequency_cm-1": 13, "speed_km_per_s": 2.2, "lifetime_ps": 85, "percent_of_heat": 1.9}, {"branch": 3, "at": "q = (1/9, 1/5, 0)", "equivalent_wavevectors": 4, "frequency_cm-1": 35, "speed_km_per_s": 4.2, "lifetime_ps": 13, "percent_of_heat": 1.9}, {"branch": 2, "at": "q = (0, 1/5, 1/9)", "equivalent_wavevectors": 4, "frequency_cm-1": 17, "speed_km_per_s": 2.7, "lifetime_ps": 29, "percent_of_heat": 1.6}, {"branch": 3, "at": "q = (0, 0, 1/9)", "equivalent_wavevectors": 2, "frequency_cm-1": 17, "speed_km_per_s": 3.5, "lifetime_ps": 32, "percent_of_heat": 1.5}, {"branch": 1, "at": "q = (0, 1/5, 1/9)", "equivalent_wavevectors": 4, "frequency_cm-1": 17, "speed_km_per_s": 2.5, "lifetime_ps": 31, "percent_of_heat": 1.5}], "heat_capacity_weighted_anharmonic_linewidth_percent_of_frequency": 3.8, "cubic_forces_at_classical_thermal_displacements_percent_of_harmonic": 20, "four_phonon_percent_of_heat_carrying_phonons_scattering": 6, "tunnelling_percent_of_conductivity": 15}, "structure": {"cell": {"a": 6.744, "b": 11.696, "c": 8.02, "beta": 106.05}, "sites": [["K", "4g", 0, 0.1647, 0], ["Mg", "2c", 0, 0, 0.5], ["Zr", "4h", 0, 0.333, 0.5], ["Se", "4i", 0.2765, 0, 0.3022], ["Se", "8j", 0.2348, 0.1687, 0.6973]], "relaxed_in": "r²SCAN+rVV10", "starting_structure": "a calculated one from the Alexandria database"}, "ground_state": {"method": "r²SCAN+rVV10", "program": "dft", "energy_above_hull_meV_per_atom": 0, "magnetic_order": "none"}, "notes_on_the_results": {"notes": ["The direction of the lowest principal value lies 2° from the normal to a and b.", "The conductivity would be 6% higher without four-phonon scattering, and unchanged in the relaxation-time approximation.", "Our own correction for the longest sound waves, which phono3py's mesh samples poorly, gives 10% of the conductivity.", "The grains' walls are taken to scatter every phonon. The conductivity in grains includes 0.24 W/(m K) of tunnelling, which was calculated again with the walls' scattering added to the modes' widths. The values by axis within one grain include tunnelling.", "Tunnelling isn't calculated again for the mean values without four-phonon scattering and with one isotope of each element, but is held at 0.24 W/(m K).", "By the fitted force constants, the lowest optical mode at Γ is 70 cm⁻¹, with 79% of its kinetic energy on Zr and 21% on Se (14% on Se2); and the lowest mode of the waves that double the cell, at q = (0, 0, 1/2), is 30 cm⁻¹, moving the atoms mostly along b, with 61% of its kinetic energy on Se (41% on Se2 and 20% on Se1) and 36% on Zr. Under 40 cm⁻¹ the fit can be off by tens of cm⁻¹, and can hide a weak instability. A mode can be low because its atoms are heavy, so these shares needn't show which atom is held most loosely.", "A separate calculation of its harmonic spectrum, by frozen waves, found no imaginary mode at its own wavevectors."]}, "run_times": {"this_property": ["Drawing of randomly displaced supercells: 2 s on 4 vCPUs (AMD EPYC).", "r²SCAN+rVV10 single point, 132 runs: from 4 s (33 atoms, 6 k-points) to 51 s (55 atoms, 12 k-points) on 16 vCPUs, summing to 40 min.", "r²SCAN DFPT permittivity and Born charges with their ground state (11 atoms, 48 k-points, further k-points of its own for the field's response): 71 s on 16 vCPUs (Intel Xeon).", "phono3py and FourPhonon, phonon Boltzmann transport with three-phonon scattering and randomly sampled four-phonon processes, after a fit of force constants to given forces (11 atoms, 810 three-phonon q-points): 6.0 min on 16 vCPUs (AMD EPYC).", "Together these used 13 vCPU-hours."]}}